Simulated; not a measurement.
{"formula": "CsCuUS4", "space_group": "P2_1/m", "property": "orbital make-up of the electronic states", "method": {"name": "r²SCAN+rVV10, with Löwdin's projections of the states", "program": "our DFT code", "known_error": "In our tests on 61 crystals, our DFT code and VASP agreed within 0.05 eV on a centre and 1 point on a share nine times in ten, but another choice of orbitals often changes a share by 10 to 60% of itself, and typically moves a centre by 0.1 eV, or by 0.3 for an early metal's d and 0.7 for a metal's p."}, "notes": ["Our DFT code projects the states on free atoms' orbitals, made orthogonal by Löwdin's method, and our own script averages over energy, so counts and shares are approximate.", "The remaining notes are on the crystal's structure and ground state.", "A partly filled 5f shell has several states in r²SCAN, and a calculation can end in one that is up to 0.1 eV per atom above the lowest, with another gap and another ranking of the magnetic orders.", "The ground state's moments on uranium are the spins alone, without the orbital moments that spin–orbit coupling brings. The real moments on uranium, and their order, may be quite different, or they may vanish.", "r²SCAN puts the filled 5f levels of uranium too high and the empty ones too low, which can close a gap, and then makes its magnetic order unreliable.", "r²SCAN+rVV10 can give a metal moments that are too large, or that the real one lacks, and can choose the wrong order."], "caution": "The crystal's structure or ground state is in some doubt; see the notes after the results.", "structure": {"cell": {"a": 6.64, "b": 5.563, "c": 9.906, "beta": 113.55}, "sites": [["Cs", "2e", 0.1831, 0.25, 0.4568], ["Cu", "2e", 0.0921, 0.25, 0.8353], ["U", "2e", 0.7131, 0.25, 0.9439], ["S", "2e", 0.1505, 0.25, 0.0764], ["S", "2e", 0.7322, 0.25, 0.6926], ["S", "4f", 0.3265, 0.5187, 0.8111]], "relaxed_in": "r²SCAN+rVV10", "starting_structure": "a calculated one from the Alexandria database"}, "values": {"filled_shells": null, "shares_at_the_fermi_level_percent": null}, "ground_state": {"method": "r²SCAN+rVV10", "program": "our DFT code", "energy_above_hull_meV_per_atom": 61, "magnetic_order": "ferromagnetic", "kind_of_order_is_decided_in_this_method": false}, "notes_on_the_results": {"notes": ["A run for this analysis departs from the ground state's: a moment differs by 0.18 μB. So one of the two isn't converged, or they are in different states. For that reason its figures, which follow, don't count as the crystal's values. Filled states per atom, of the shells that this analysis covers, with their centre, and in brackets their mean energies around the 10% and the 90% mark: Cs 5p, 6.0 electrons at −8.31 eV (−8.65 to −7.64); Cu 3d, 9.5 electrons at −2.72 eV (−4.12 to −0.98); U 6d, 2.6 electrons at −5.13 eV (−12.90 to −1.56); U 5f, 2.8 electrons at −1.08 eV (−3.03 to −0.25); S 3p, 4.5 electrons at −2.93 eV (−5.15 to −0.94). Energies are from the Fermi level, and states are counted down to −12 eV, or −17 for Cs 5p, U 6d and S 3p. A shell may have gaps between its marks, and a little weight in a distant band can pull either one far out. The d shell of U is wide enough to take in part of its neighbours' states, so its count can be too high. In reality the 5f states of U are much changed by spin–orbit coupling and by correlation, which are left out, so their figures are only a rough guide.", "A run for this analysis departs from the ground state's: a moment differs by 0.18 μB. So one of the two isn't converged, or they are in different states. For that reason its figures, which follow, don't count as the crystal's values. States at the Fermi level, per eV and per atom of each element: Cu 3d 0.140, U 6d 0.051, U 5f 1.179 and S 3p 0.110. So the states there are 7% Cu 3d, 3% U 6d, 63% U 5f, 23% S 3p and 3% in other orbitals. All the states, of both spins, per eV and atom: 0.267 at the Fermi level. Below it they average 0.236 over 0.3 eV and 0.785 over 1.5 eV, and above it 0.204 and 0.668. Within 1.5 eV of the Fermi level, and averaged over about 0.1 eV, that density is highest (1.80) at the upper end of that range. It is lowest (0.16) at +0.10 eV. The empty d shell of Cs isn't projected on, though those of Ca, Sr and Ba are. So the other atoms' figures take in part of that weight, and can read up to about a fifth higher than they would beside one of those three. In reality the 5f states of U are much changed by spin–orbit coupling and by correlation, which are left out, so their figures are only a rough guide.", "The remaining notes are on the crystal's structure and ground state.", "The crystal's relaxation moved far from the starting structure.", "The magnetic order is undecided, since the lowest states are too close to rank with confidence."]}, "run_times": {"this_property": ["Our DFT code, r²SCAN+rVV10 single point with density of states, 2 runs (14 atoms, 1,056-point k-mesh for the density of states, spin-polarised): 3.0 min (540 k-points) and 6.1 min (168 k-points) on 16 vCPUs."]}}